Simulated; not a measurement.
{"formula": "Sc8RuCu2", "space_group": "C2/m", "property": "optical response and colour of a metal", "method": {"name": "r²SCAN", "program": "dft", "known_error": "In our tests on 21 metals, its reflectance near 633 nm missed the measured one by 4 percentage points in the median, but by 19 to 28 in copper, TiN and AuAl₂, and in an earlier test by 38 in VN."}, "notes": ["The spectrum is that of independent particles, without local fields or spin–orbit coupling. The free electrons' damping isn't calculated, but taken as 0.1 eV. The transitions between bands are smeared by 0.1 eV, and their lifetimes, which would smooth peaks and dips, are left out.", "A reflectance is a flat surface's at normal incidence, and the colour is that of its mirror reflection in daylight. They and ε are means over polarisations. The film is free-standing and has that mean ε, and the sunlight is AM1.5G. The sphere is far smaller than the wavelength, and a value for a range is a mean over photon energy.", "The lowest plasmon is taken as the first energy at which ε₁ rises through zero with an ε₂ under 2, or under 5 if that zero is sharp. The strongest peak of energy loss can lie far higher. Over 8 eV ε₁ often grazes zero, so the plasmon can be many eV wide, and another zero could have counted. Its energy hasn't been tested against measurement."], "structure": {"cell": {"a": 15.824, "b": 4.756, "c": 6.267, "beta": 109.43}, "sites": [["Sc", "4i", 0.0955, 0, 0.4428], ["Sc", "4i", 0.1684, 0, 0.9721], ["Sc", "4i", 0.3068, 0, 0.6963], ["Sc", "4i", 0.4695, 0, 0.2056], ["Ru", "2a", 0, 0, 0], ["Cu", "4i", 0.3187, 0, 0.2975]], "relaxed_in": "r²SCAN", "starting_structure": "a calculated one from the Open Quantum Materials Database"}, "values": {"unscreened_plasma_energy_of_free_electrons_eV": 1.29, "least_unscreened_plasma_energy_over_polarisations_eV": 1.07, "polarisation_of_plasmon_and_onset": "in the direction in which the crystal conducts best", "lowest_plasmon_eV": 12.91, "interband_onset_eV": null, "reflectance_percent": {"450 nm": 48, "550 nm": 49, "633 nm": 52, "650 nm": 51}, "permittivity_at_633_nm": {"ε1": 2.2, "ε2": 19}, "interband_ε2": {"0.5 eV": 47, "0.75 eV": 44, "1 eV": 34, "1.25 eV": 27, "1.5 eV": 22, "2 eV": 19, "3 eV": 13, "5 eV": 6.2}, "colour_CIELAB": {"L*": 76, "a*": 2, "b*": 2, "C*": 2}, "sunlight_absorbed_by_an_opaque_piece_percent": 47, "daylight_through_a_10_nm_film_percent": 27, "width_of_hyperbolic_range_eV": 0.0, "absorption_of_a_small_sphere_in_water_um2_per_um3": {"400 to 700 nm": 16, "700 to 1350 nm": 5.2}, "mean_interband_ε2_from_800_to_2500_nm": 35}, "ground_state": {"method": "r²SCAN", "program": "dft", "energy_above_hull_meV_per_atom": 0, "magnetic_order": "none"}, "notes_on_the_results": {"notes": ["The free electrons' plasma energy is 1.29 eV (1.4 along b, 1.3 at 34° from c and 1.1 at 15° from a). The plasmon is given for light polarised in the direction in which the crystal conducts best. That polarisation's ε₁ first rises through zero at 0.15 eV, but with an ε₂ of 84 that is too damped to count as a plasmon. The lowest zero that is sharp, or has little loss, is the plasmon at 12.91 eV.", "For light polarised in the direction in which the crystal conducts best, the ε₂ of the transitions between bands is already over 1 at 0.3 eV, the lowest energy that is looked at, so no onset is given. A clear window, in which it stays under 1 just above the plasmon, is looked for only where the plasmon lies under 5 eV.", "At 633 nm, by axis, ε is −1.8 + 18i at 29° from c, 3.9 + 23i at 49° from a and 4.5 + 17i along b. Depending on the polarisation, the reflectance runs from 47 to 54%, a contrast of 7 points.", "The absorption of a small sphere of it in water has no strong, clear peak between 0.5 and 5 eV, but rises to 87 μm² per μm³ by 5 eV. The sphere's plasmon needs ε₁ near −3.5 and a small ε₂.", "From 1.10 eV to 2.29 eV, ε₁ is negative for one polarisation and positive for another, and that is the widest of several such stretches. But to count as hyperbolic it has to be larger in size than ε₂ in both, and no such range is 0.05 eV wide. Within that stretch it comes nearest at 1.36 eV, where ε is −6.3 + 27i at 35° from a and 9.9 + 23i at 55° from c."]}, "run_times": {"this_property": ["r²SCAN single point with independent-particle optics (11 atoms, 315 k-points, 181 bands, k·p interpolation between the k-points): 80 s on 16 vCPUs (AMD EPYC)."]}}